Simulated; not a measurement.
{"formula": "C10H12BrNO3", "space_group": "P2_1", "property": "orbital make-up of the electronic states", "method": {"name": "r²SCAN+rVV10, with Löwdin's projections of the states", "program": "our DFT code", "known_error": "In our tests on 61 crystals, our DFT code and VASP agreed within 0.05 eV on a centre and 1 point on a share nine times in ten, but another choice of orbitals often changes a share by 10 to 60% of itself, and typically moves a centre by 0.1 eV, or by 0.3 for an early metal's d and 0.7 for a metal's p."}, "notes": ["Our DFT code projects the states on free atoms' orbitals, made orthogonal by Löwdin's method, and our own script averages over energy, so counts and shares are approximate.", "A shell's centre is the mean energy of the middle 80% of its filled states, over all its element's atoms, and its marks are the means around their 10% and 90% points. Its count includes its share of the bonds, so a formally empty shell has one too.", "Energies are from the valence-band top, and states are counted down to −12 eV. A shell may have gaps between its marks, so its centre is a mean and needn't be a level. Weight in a distant band can pull a mark far out, and the centre too.", "The shares of the highest filled and the lowest empty state are means over any states that are degenerate with them. Those within 0.3 eV can differ, since a flatter band nearby can outweigh that state.", "The rest of the states lies in shells that aren't named, such as most elements' outer s, or in no orbital, as between the atoms.", "These states are calculated without spin–orbit coupling, which would split Br 4p.", "The remaining notes are on the crystal's structure and ground state.", "In a crystal of molecules, the gap in r²SCAN+rVV10 was typically 35 to 45% narrower than by G₀W₀ in our tests."], "caution": "Some of these results are doubtful; see the notes after them.", "values": {"filled_shells": {"C 2p": {"electrons_per_atom": 2.7, "centre_eV": -5.01, "lower_mark_eV": -9.3, "upper_mark_eV": -1.3}, "H 1s": {"electrons_per_atom": 0.7, "centre_eV": -5.41, "lower_mark_eV": -9.9, "upper_mark_eV": -1.7}, "O 2p": {"electrons_per_atom": 4.7, "centre_eV": -3.34, "lower_mark_eV": -8.1, "upper_mark_eV": -0.2}, "N 2p": {"electrons_per_atom": 3.6, "centre_eV": -4.1, "lower_mark_eV": -10.0, "upper_mark_eV": -1.2}, "Br 4p": {"electrons_per_atom": 5.0, "centre_eV": -2.22, "lower_mark_eV": -5.5, "upper_mark_eV": -0.7}}, "shares_within_0.3_eV_of_the_valence_band_top_percent": {"O 2p": 56, "C 2p": 27, "H 1s": 8, "Br 4p": 5, "N 2p": 1, "the rest": 3}, "shares_within_0.3_eV_of_the_conduction_band_bottom_percent": {"C 2p": 66, "N 2p": 25, "Br 4p": 1, "H 1s": 1, "O 2p": 1, "the rest": 6}, "shares_of_the_highest_filled_state_percent": {"O 2p": 48, "C 2p": 28, "H 1s": 10, "Br 4p": 8, "N 2p": 2, "the rest": 3}, "shares_of_the_lowest_empty_state_percent": {"C 2p": 64, "N 2p": 27, "H 1s": 1, "Br 4p": 1, "O 2p": 1, "the rest": 7}}, "structure": {"cell": {"a": 7.563, "b": 7.032, "c": 9.741, "beta": 97.09}, "sites": [["C", "2a", 0.039, 0, 0.4575], ["C", "2a", 0.0512, 0.0414, 0.5978], ["C", "2a", 0.2137, 0.7601, 0.046], ["C", "2a", 0.2193, 0.0367, 0.6723], ["C", "2a", 0.2752, 0.4053, 0.1058], ["C", "2a", 0.336, 0.9434, 0.4661], ["C", "2a", 0.3472, 0.6081, 0.0976], ["C", "2a", 0.3659, 0.9883, 0.6056], ["C", "2a", 0.4138, 0.3201, 0.2153], ["C", "2a", 0.4498, 0.4836, 0.3178], ["H", "2a", 0.0645, 0.5819, 0.354], ["H", "2a", 0.1238, 0.8456, 0.2183], ["H", "2a", 0.1442, 0.4096, 0.1436], ["H", "2a", 0.1426, 0.3073, 0.9358], ["H", "2a", 0.1511, 0.7199, 0.9427], ["H", "2a", 0.2372, 0.0746, 0.7812], ["H", "2a", 0.2822, 0.8965, 0.0376], ["H", "2a", 0.3693, 0.1911, 0.2624], ["H", "2a", 0.3539, 0.48, 0.3936], ["H", "2a", 0.444, 0.9, 0.4093], ["H", "2a", 0.454, 0.606, 0.0306], ["H", "2a", 0.4666, 0.7877, 0.8332], ["O", "2a", 0.0762, 0.7795, 0.1322], ["O", "2a", 0.2664, 0.306, 0.9799], ["O", "2a", 0.4198, 0.6549, 0.2364], ["N", "2a", 0.1741, 0.9495, 0.3921], ["Br", "2a", 0.1861, 0.5202, 0.6537]], "relaxed_in": "r²SCAN+rVV10", "starting_structure": "a measured one from the Crystallography Open Database"}, "ground_state": {"method": "r²SCAN+rVV10", "program": "our DFT code", "energy_above_hull_meV_per_atom": 269, "magnetic_order": "none"}, "notes_on_the_results": {"notes": ["What a shell has below the lowest energy that is counted, as in the 2s bands of N, O and F, is left out, so its count can be short. That limit may run through a band here, so the marks and centres of N 2p may depend on it.", "The remaining notes are on the crystal's structure and ground state.", "Its volume ends 6% smaller than in the measured structure from which it began. The calculation leaves out thermal and zero-point expansion."]}, "run_times": {"this_property": ["Our DFT code, r²SCAN+rVV10 single point with density of states (54 atoms, 48 k-points, 384-point k-mesh for the density of states): 2.4 min on 16 vCPUs (AMD EPYC)."]}}